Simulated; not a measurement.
{"property": "capture of carriers at a defect's level", "host": "monoclinic HfO₂", "formula": "HfO2", "space_group": "P2_1/c", "defect": "La on a site of Hf next to Sn on a site of Hf", "symbol": "La_Hf–Sn_Hf", "level": "(-1/-2)", "series": ["Capture at the levels of La_Hf–Sn_Hf in monoclinic HfO₂", "Capture at the (-1/-2) level of La_Hf in monoclinic HfO₂, alone and with a neighbouring defect", "Capture at the (-1/-2) level of Sn_Hf in monoclinic HfO₂, alone and with a neighbouring defect"], "method": "Every value is calculated by DFT, and not measured, in our plane-wave PAW DFT code. Each is under its method's name: the screened hybrid HSE06; DD-r²SCAN, which is r²SCAN with a share of 1/ε∞ = 0.22 of unscreened exact exchange; the middle-range hybrid HISS; or plain r²SCAN, whose gap is too narrow. The cell has 144 sites, on r²SCAN's lattice, with one mean-value k-point and smooth cutoffs centred on 510 eV (HSE06 and HISS) and 540 eV (DD-r²SCAN and r²SCAN). Each charge's start came from a search of many sites, shapes and spins in r²SCAN and HSE06, on an earlier build. HSE06 relaxed those starts. To find two states that a downhill path joins, one charge's structure is then given the other charge and relaxed. Each method relaxed both states at those spins, and followed each along the line through the minima, with closed shells kept unpolarised. Lower electronic states were searched for at both minima's structures, and not at the other points. The points take a looser SCF tolerance than the default, which moved a test's energy by under 0.2 meV. Where the carrier leaves its orbital on the defect, the difference of the two curves is extended as a straight line. Levels have Kumagai and Oba's correction (Phys. Rev. B 89, 195205), and count from that method's own band edges. The ions beyond the cell are added, as a second vibration that a point charge displaces, to the relaxation energies, Huang–Rhys factors, light, barriers and cross-sections. Cross-sections follow Alkauskas, Yan and Van de Walle (Phys. Rev. B 90, 075202), on each method's anharmonic curves. All take HSE06's electron–phonon coupling with the bands within 26 meV of the edge, uncorrected for the cell's charge, and a point charge's Sommerfeld factor at HSE06's harmonic mean mass. That analysis is by our own code. There is no spin–orbit coupling, dispersion term, vibrational entropy or narrowing of the gap by vibrations.", "lab_check": {"result": "This kind missed most of the marks that were set before it was compared with measurements. Only its levels passed. The figures are HSE06's, mostly for Si, Ge and GaN, and no gate oxide or silicon nitride was checked.", "levels": "Passed in HSE06 and DD-r²SCAN, and missed in the other two. 55 of 57 were found, and missed by 0.13 eV on average (10% of the gap), and by up to 0.67. DD-r²SCAN's missed by 0.13, HISS's by 0.18 and r²SCAN's by 0.28. Differences within a host missed by 0.14 eV, which is 90% of their mean size, though those over 0.2 eV had the right sign in 93% of pairs. The only three in oxides (Ga₂O₃ and ZnO) were all about 0.4 eV too shallow (34 to 71% of their depth). HSE06's gaps of GaN and AlN are 8% too narrow, and the other hybrids' 5 to 16% too wide. Oxides' gaps may be further off.", "relaxation_energies": "Missed. 20 were too large by 0.17 eV on average (53% of the measured mean), as an offset and not a factor, and the other hybrids' were larger still. In GaN about 0.07 eV of that comes from how the measured ones are defined. Changes within a host were good to 28%, and those over 0.1 eV had the right sign in 96% of pairs. Ten phonon energies were 37% too low, largely as they leave out the ions beyond the cell.", "light": "Missed. All 16 energies were too low, by 0.45 eV on average (17%; DD-r²SCAN's missed by 12% and HISS's by 11%) and by up to 1.3 in ZnO, though changes over 0.2 eV within a host all had the right sign. Ten widths in GaN were within 11% on average, but their order was unreliable.", "cross_sections": "Missed badly. 30 of 44 got a value. The 16 that release under three times their relaxation energy were off by a median factor of 10, and by up to 10⁵. The other 14 were off by a median factor of about 6,000, and by up to 10¹⁰ or more, nearly all too low, as were all 7 at attractive centres.", "barriers": "Missed. The cross-sections' own had a value for only 11, which missed by 0.02 eV on average, or as much as their size. Of the 16 classical barriers on the curves, 8 were under 0.1 eV, and the rest were 0.12 to 2.3 eV. So a high barrier or a small cross-section here doesn't show that the real capture is slow."}, "known_error": "A random sample, of 69 levels of 25 defects, was repeated in HSE06 in a cell about twice as large, at one k-point. In gaps over 2 eV the levels moved by 0.3% of the gap on average, the relaxation energies by 1.5% of their mean and the barriers by 5% of theirs. In narrower gaps those were 1.3%, 7% and 27%, the last mostly in a few cases. Cross-sections typically moved under twofold, but at worst by over 10⁵ (in Ge). By the later, fuller set of those repeats, about one in nine distances between the minima, and one in seven Huang–Rhys factors, moved by 10% or more. Searching 26 crossings in all coordinates changed their barriers by about 20% of their mean, and lowered 5 by over 0.1 eV. In a small cell, VASP's HSE06 repeated 172 sums of the two relaxation energies to 0.3% of their mean in the wider gaps, and to 0.5% in the narrower. In one more it ended in another electronic state, and was 55% higher. A barrier that rests on an extended curve is rough. Searching 61 defects again, with three times the random moves, found a lower state at 7 of their 183 stable charges (4%).", "definitions": "Q is the mass-weighted distance along the straight line from the higher charge's minimum (x = 0) to the lower's (x = 1). A charge's relaxation energy is its energy at the other's structure above its own minimum. Its phonon energy is from the cell's curvature along Q about that minimum, and its Huang–Rhys factor counts the phonons in its relaxation. A barrier on the curves is the least classical energy at which the two states meet, with the carrier at its band's edge. Tunnelling or a crossing off the line can make a real activation energy far lower, and a repulsive centre's field adds to it. Marcus's is (released − λ)²/4λ, for the mean relaxation energy λ, where the two are within twofold. A capture is inverted if it releases more than the final charge's relaxation energy. Light's energies are vertical ones, between the level and that band's edge. They're given where they lie in the gap and both charges keep the carrier on the defect, and don't show that it glows. A width is at half height, for a Gaussian. It takes one vibration along the line for all those in the cell, and so is narrower than they would give wherever soft and stiff ones both take part. A cross-section is for direct capture by many phonons alone, into one final structure, and is the coefficient over √(3kT/m), with the density-of-states mass. It leaves out capture through excited or hydrogen-like states, other vibrations, Auger capture and light, so a real one can be far larger. The carrier is taken to be in its band, though many oxides trap holes by themselves. A host's atom between the sites, with an empty site beside it, has sometimes just swung aside by about 1 Å, with its bonds whole. A small v is a vacancy.", "notes_with_values_in_HSE06_unless_they_name_another_method": ["In this host HSE06 traps a hole with no defect, about 0.11 eV from its band's edge. So a defect binds one only by as much as its level is deeper than that.", "Some of these results are doubtful; see the notes after them."], "band_gap_eV": {"HSE06": 5.72, "DD-r²SCAN": 6.58, "HISS": 6.58, "r²SCAN": 4.59}, "level_above_valence_band_eV": {"HSE06": 5.13, "DD-r²SCAN": 5.72, "HISS": 5.96, "r²SCAN": 4.33}, "distance_between_the_minima_u½Å": {"HSE06": 2.5, "DD-r²SCAN": 2.57, "HISS": 2.61, "r²SCAN": 2.42}, "longest_move_of_an_atom_Å": {"HSE06": 0.21, "DD-r²SCAN": 0.23, "HISS": 0.23, "r²SCAN": 0.23}, "part_of_each_relaxation_energy_from_ions_beyond_the_cell_eV": 0.28, "states": [{"charge": -1, "net_spin_μB": 0, "structure_in_HSE06": "One La lies on a 7-fold site of Hf, with 7 O at 2.25 to 2.46 Å. One Sn lies on a 7-fold site of Hf, with 6 O at 1.97 to 2.13 Å. Those two atoms are 3.84 Å apart.", "relaxation_energy_eV": {"HSE06": 1.44, "DD-r²SCAN": 1.55, "HISS": 1.65, "r²SCAN": 1.29}, "phonon_energy_meV": {"HSE06": 43, "DD-r²SCAN": 45, "HISS": 46, "r²SCAN": 42}, "Huang_Rhys_factor": {"HSE06": 30.0, "DD-r²SCAN": 32.0, "HISS": 33.0, "r²SCAN": 28.0}}, {"charge": -2, "net_spin_μB": 1, "structure_in_HSE06": "One La lies on a 7-fold site of Hf, with 7 O at 2.22 to 2.45 Å. One Sn lies on a 7-fold site of Hf, with 6 O at 2.03 to 2.35 Å. Those two atoms are 3.82 Å apart.", "relaxation_is_a_rough_one_from_an_extended_curve_in": "HSE06, DD-r²SCAN, HISS and r²SCAN", "relaxation_energy_eV": {"HSE06": 1.11, "DD-r²SCAN": 1.17, "HISS": 1.26, "r²SCAN": 1.02}, "phonon_energy_meV": {"HSE06": 36, "DD-r²SCAN": 36, "HISS": 37, "r²SCAN": 33}, "Huang_Rhys_factor": {"HSE06": 27.0, "DD-r²SCAN": 28.0, "HISS": 29.0, "r²SCAN": 26.0}}], "electron_capture": {"reaction": "La_Hf–Sn_Hf(-1) + e⁻ → La_Hf–Sn_Hf(-2)", "centre": "repulsive", "energy_released_eV": {"HSE06": 0.59, "DD-r²SCAN": 0.86, "HISS": 0.62, "r²SCAN": 0.25}, "barrier_rests_on_an_extended_curve_in": "HSE06, DD-r²SCAN, HISS and r²SCAN", "barrier_on_the_curves_eV": {"HSE06": 0.08, "DD-r²SCAN": 0.03}, "Marcus's_barrier_eV": {"HSE06": 0.09, "DD-r²SCAN": 0.05, "HISS": 0.12, "r²SCAN": 0.18}, "absorbed_light_that_frees_the_carrier_eV": {"HSE06": 2.03, "DD-r²SCAN": 2.41, "HISS": 2.27, "r²SCAN": 1.55}, "direct_multiphonon_cross_section_at_300_K_cm²": {"HSE06": 6.8e-17, "DD-r²SCAN": 4.5e-16, "HISS": 2.4e-17, "r²SCAN": 2.4e-18}, "its_range_among_the_hybrids_in_decades": 1.3, "in_HSE06": {"coupling_eV_per_u½Å": 0.085, "coupling_taken_at": "La_Hf–Sn_Hf(-2)", "Sommerfeld_factor_at_300_K": 0.009, "coefficient_at_300_K_cm³_per_s": 6.3e-10, "cross_section_cm²": {"150 K": 8.9e-18, "450 K": 2e-16}, "its_activation_energy_near_300_K_eV": 0.07}}, "hole_capture": {"reaction": "La_Hf–Sn_Hf(-2) + h⁺ → La_Hf–Sn_Hf(-1)", "centre": "attractive", "energy_released_eV": {"HSE06": 5.13, "DD-r²SCAN": 5.72, "HISS": 5.96, "r²SCAN": 4.33}, "barrier_on_the_curves_eV": {"HSE06": "over 2.5", "DD-r²SCAN": "over 2.5", "HISS": "over 2.5"}, "Marcus's_barrier_eV": {"HSE06": "over 2.5", "DD-r²SCAN": "over 2.5", "HISS": "over 2.5", "r²SCAN": 2.18}, "emitted_light_eV": {"HSE06": 3.69, "DD-r²SCAN": 4.17, "HISS": 4.3, "r²SCAN": 3.04}, "its_width_at_0_K_eV": {"HSE06": 0.6, "DD-r²SCAN": 0.62, "HISS": 0.64, "r²SCAN": 0.58}, "doubts_on_the_cross_section": "In HSE06 the capture releases over three times its relaxation energy, where one vibration gives far too little, and other routes usually take over. An attractive centre often captures much faster through its hydrogen-like states.", "direct_multiphonon_cross_section_at_300_K_cm²": {"HSE06": "under 1e-24", "DD-r²SCAN": "under 1e-24", "HISS": "under 1e-24", "r²SCAN": "under 1e-24"}, "in_HSE06": {"coupling_eV_per_u½Å": 0.038, "coupling_taken_at": "La_Hf–Sn_Hf(-2)", "Sommerfeld_factor_at_300_K": 30.0}}, "agreement_between_methods": {"the_level_lies": {"in the gap's upper half": "HSE06, DD-r²SCAN, HISS and r²SCAN"}, "the_lower_barrier_on_the_curves_is": {"the electron's": "HSE06, DD-r²SCAN, HISS and r²SCAN"}, "the_electron's_capture_is": {"not inverted": "HSE06, DD-r²SCAN, HISS and r²SCAN"}, "the_hole's_capture_is": {"inverted": "HSE06, DD-r²SCAN, HISS and r²SCAN"}, "range_of_λ_among_the_hybrids_as_percent_of_its_mean": 13}, "atoms_in_HSE06": {"orbital_that_takes_the_carrier": "By Löwdin's projections at x = 0.5 and one k-point, which can make like atoms differ, it has 43% on Sn1 (mostly s) and 6% on O3 (mostly p), and 5% on the half of the atoms that is furthest from the defect.", "bonds_and_near_distances_that_change_most_Å_from_-1_to_-2": ["O6–Sn1 2.127 → 2.350", "O3–Sn1 2.069 → 2.277", "O5–Sn1 2.113 → 2.320", "O3–Hf3 2.329 → 2.158", "Hf2–O6 2.287 → 2.193", "O4–Sn1 2.106 → 2.167"], "columns": "atom | place at x = 0, in Å from the defect's middle | move to x = 1, in Å | moments at x = 0 and 1, in μB | Bader charges likewise", "nearest_atoms": ["La1 | -1.39 1.30 0.25 | -0.04 0.02 0.01 | 0.00 0.01 | 2.18 2.17", "Sn1 | 1.39 -1.30 -0.25 | -0.04 0.05 0.06 | 0.00 0.40 | 2.62 2.08", "O1 | 0.55 0.21 0.69 | 0.01 0.21 -0.04 | 0.00 0.07 | -1.35 -1.34", "O2 | -0.38 -2.27 -0.45 | -0.10 0.07 0.04 | 0.00 0.06 | -1.36 -1.36", "O3 | 2.08 -2.56 1.25 | 0.04 -0.16 0.13 | 0.00 0.09 | -1.39 -1.39", "O4 | 0.60 -0.50 -2.02 | 0.00 0.01 -0.04 | 0.00 0.04 | -1.37 -1.36", "O5 | 2.48 -2.74 -1.34 | 0.10 -0.07 -0.04 | 0.00 0.06 | -1.39 -1.39", "O6 | 2.94 -0.11 -1.07 | 0.12 0.11 -0.13 | 0.00 0.05 | -1.40 -1.40", "O7 | -0.29 3.14 -0.46 | -0.01 0.02 0.02 | 0.00 0.00 | -1.35 -1.35", "O8 | -2.29 -0.21 -1.26 | -0.01 0.01 -0.01 | 0.00 0.00 | -1.40 -1.40", "O9 | -0.66 2.09 2.35 | -0.03 0.00 0.04 | 0.00 0.00 | -1.36 -1.36", "O10 | -2.71 -0.26 1.56 | -0.01 -0.01 0.00 | 0.00 0.00 | -1.40 -1.40", "O11 | -3.14 2.59 1.37 | -0.02 0.02 0.01 | 0.00 0.00 | -1.40 -1.41", "O12 | -2.69 2.53 -1.44 | -0.01 0.01 -0.01 | 0.00 0.00 | -1.40 -1.40", "Hf1 | 4.07 -1.60 -2.31 | -0.01 0.00 0.00 | 0.00 0.02 | 2.77 2.76", "Hf2 | 1.82 0.99 -2.73 | 0.03 -0.01 -0.01 | 0.00 0.02 | 2.77 2.75", "Hf3 | 0.95 -4.18 2.49 | 0.03 0.00 0.00 | 0.00 0.01 | 2.76 2.76"]}, "curves_in_HSE06": {"columns": "x | Q in u½Å | the cell's energy in eV above its own minimum, of La_Hf–Sn_Hf(-1) | of La_Hf–Sn_Hf(-2). Brackets mark a point that the curve leaves out, as one charge's electrons are changing their state there or before it, and a dash one that wasn't obtained.", "points": ["-1.19 | -2.98 | 2.632 | –", "-0.91 | -2.27 | 1.427 | –", "-0.62 | -1.55 | 0.625 | –", "-0.33 | -0.82 | 0.162 | (1.005)", "0.00 | 0.00 | 0.000 | (0.730)", "0.25 | 0.62 | 0.084 | 0.474", "0.50 | 1.25 | 0.318 | 0.227", "0.75 | 1.87 | 0.683 | 0.059", "1.00 | 2.50 | 1.160 | 0.000", "1.39 | 3.47 | 2.094 | 0.143", "1.80 | 4.48 | 3.286 | 0.595", "2.23 | 5.56 | 4.758 | 1.393", "2.69 | 6.71 | 6.554 | 2.595"]}, "host_crystal": {"primitive_cell_Å": ["5.1136 0.0000 -0.0068", "0.0000 5.1816 0.0000", "-0.8647 0.0000 5.2237"], "supercell_matrix": [[-1, 2, -1], [1, 2, 1], [2, -1, -1]], "nearest_image_Å": 12.4, "means_over_directions_in_r²SCAN": {"optical_permittivity": 4.55, "static_permittivity": 17.6, "mean_longitudinal_optical_phonon_meV": 83}, "masses_of_one_band_and_valley_in_HSE06": {"electron": {"density_of_states": 1.6, "harmonic_mean": 1.3}, "hole": {"density_of_states": 3.1, "harmonic_mean": 2.7}}}, "notes_on_the_results": {"notes_with_values_in_HSE06_unless_they_name_another_method": ["La_Hf–Sn_Hf(-2) is never the lowest charge (a negative U), by at least 0.38 eV: -1 and -3 are equal at 4.74 eV from the valence band's edge.", "In the search for starts this pair at -2 lay above its separated parts at every Fermi level, so there it isn't bound, and would last only while they can't move.", "When the lowest La_Hf–Sn_Hf(-2) was given a hole, it relaxed to a state 0.23 eV above the lowest La_Hf–Sn_Hf(-1)."]}, "run_times": ["HSE06 relaxation and search for lower electronic states in our DFT code, 4 runs (144 atoms): 30 to 37 s each on one H100.", "HSE06 in our DFT code: both charges' relaxations, the points of both curves, and the searches for lower electronic states (144 atoms): 204 s on one H100.", "HSE06 relaxation of the perfect supercell, and band edges in the primitive cell, in our DFT code (144 atoms): 19 s on one H200.", "HSE06 electron–phonon couplings with the band edges in our DFT code (144 atoms): 152 s on one H100.", "DD-r²SCAN in our DFT code: both charges' relaxations, the points of both curves, and the searches for lower electronic states (144 atoms): 249 s on one H100.", "DD-r²SCAN relaxation of the perfect supercell, and band edges in the primitive cell, in our DFT code (144 atoms): 17 s on one H200.", "HISS in our DFT code: both charges' relaxations, the points of both curves, and the searches for lower electronic states (144 atoms): 296 s on one H100.", "HISS relaxation of the perfect supercell, and band edges in the primitive cell, in our DFT code (144 atoms): 49 s on one H200.", "r²SCAN in our DFT code: both charges' relaxations, the points of both curves, and the searches for lower electronic states (144 atoms): 1,462 s on 32 vCPUs (AMD EPYC 9755).", "r²SCAN relaxation of the perfect supercell, and band edges in the primitive cell, in our DFT code (144 atoms): 20 s on 32 vCPUs (AMD EPYC)."]}